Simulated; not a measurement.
{"formula": "Na2NpGeTe4", "space_group": "P2/m", "property": "band gap", "method": {"name": "HSE06, without phonons or spin–orbit coupling", "program": "dft", "known_error": "We have no test on such magnets, and in our tests on four magnetic dioxides of actinides HSE06 missed the measured gap by 0.3 eV on average."}, "notes": ["Whether the gap is direct is judged in the zone of the magnetic cell, which is twice as large as the crystal's primitive cell and folds its bands.", "Spin–orbit coupling, which is left out, splits a partly filled f shell, and may change this gap markedly.", "The remaining notes are on the crystal's structure and ground state.", "A partly filled 5f shell has several states in r²SCAN, and a calculation can end in one that is up to 0.1 eV per atom above the lowest, with another gap and another ranking of the magnetic orders.", "The ground state's moments on neptunium are the spins alone, without the orbital moments that spin–orbit coupling brings. The real moments on neptunium, and their order, may be quite different, or they may vanish.", "r²SCAN+rVV10 can choose the wrong magnetic order, or give one to a crystal that really has none."], "values": {"band_gap_eV": 0.72, "gap_type": "indirect", "least_direct_gap_eV": 0.76, "band_gap_with_spin_orbit_eV": null}, "structure": {"cell": {"a": 7.641, "b": 4.391, "c": 7.681, "beta": 108.69}, "sites": [["Na", "1a", 0, 0, 0], ["Na", "1e", 0.5, 0.5, 0], ["Np", "1f", 0, 0.5, 0.5], ["Ge", "1g", 0.5, 0, 0.5], ["Te", "2m", 0.249, 0, 0.7311], ["Te", "2n", 0.2591, 0.5, 0.2758]], "relaxed_in": "r²SCAN+rVV10", "starting_structure": "a calculated one from the Alexandria database"}, "ground_state": {"method": "r²SCAN+rVV10", "program": "dft", "energy_above_hull_meV_per_atom": 65, "band_gap_eV": 0.43, "band_gap_with_spin_orbit_eV": 0.43, "magnetic_order": "antiferromagnetic"}, "notes_on_the_results": {"notes": ["HSE06 with spin–orbit coupling isn't set up here for magnets. The change that the coupling makes in r²SCAN+rVV10 would leave a gap of 0.72 eV, but what it does to this partly filled shell there needn't hold in HSE06."]}, "run_times": {"this_property": ["HSE06 single point with band energies, 2 runs (16 atoms, 18 k-points, bands at 10 k-points, spin-polarised): 20 to 62 min each on 16 vCPUs (Intel Xeon).", "PBEsol+U single point, 2 runs (16 atoms, 6 k-points, spin-polarised): 18 s to 5.0 min each on 4 vCPUs (Intel Xeon).", "PBEsol+U search for the lowest filling of the orbitals (16 atoms, 6 k-points, spin-polarised, light settings): 3.9 min on 4 vCPUs (Intel Xeon).", "Together these used 23 vCPU-hours."]}}